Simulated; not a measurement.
{"material": "amorphous Mg₀.₆Si₀.₄O₁.₀₂N₀.₂₅ on 4H-SiC", "family": "amorphous insulators on GaN and silicon carbide", "design": {"channel": "4H-SiC", "host": "Mg", "guest": "Si", "share": 0.4, "nitrogen": 0.2}, "what": "one periodic stack of amorphous Mg₀.₆Si₀.₄O₁.₀₂N₀.₂₅ and 4H-SiC(0001), with two interfaces", "formula": "Mg32C120H24N16O62Si141", "method": "Quenched from the melt with the learned potential PET-MAD, and partly relaxed in r²SCAN with the channel's inner planes held. The barriers use this stack's line-up, HSE06 edges for the channel, and dielectric-dependent PBE0 edges for the vibrating glass. The channel is two mirrored halves, whose backs are capped with hydrogen and face each other across a gap.", "check_against_measurements": {"summary": "Barriers for holes were compared with 18 photoemission values from three groups, mostly of simple oxides on GaN. A change of insulator within one group's values was 0.63 eV off, against 1.03 eV for predicting no change, but among the metal oxides alone it was hardly better than predicting no change. Barriers for electrons failed the same check (1.6 eV off, no better than no change), and oxynitrides, the interface's own dipole and the other properties are unchecked.", "properties": {"barrier for holes": {"bar": "missed, with an error in a change of 0.63 eV, where 0.5 was allowed and predicting no change gives 1.03", "least_change_taken_as_resolved": "0.65 eV"}}, "failed": {"barrier for electrons": "an error in a change of 1.63 eV, against a bar of 0.50 and 1.60 for predicting no change"}}, "known_limit": "Against 12 measured cases on GaN and SiC, ten of this method's conduction edges were within about 0.8 eV, as often high as low. MgO's was about 3 eV too low, and that of an oxide of Al and Ti 1.5 eV too high. So a change in the barrier for electrons between insulators was no better than predicting none.", "caveats": ["By our own rule, a cell is partly crystallised if its cations' strongest Bragg peak is over half a perfect crystal's. Glassy ones have 0.15 to 0.4 of it, and some lie between.", "The hybrid's gaps of these glasses can miss those of real films by about 2 eV either way. Silica's is 9.9 eV against a measured 8.9 (Afanas'ev and Stesmans, 2000), and MgO's barriers on GaN are 2.3 eV for holes and 0.1 for electrons, against a measured 1.2 and 2.8 (Supardan and colleagues, 2019)."], "why_null": "On GaN, this method put the conduction edge about 3 eV too low for MgO, and 1.5 eV too high for an oxide of Al and Ti, so it gives no barrier for electrons for insulators like those.", "quench_ps": 13.8, "partly_crystallised": false, "strongest_bragg_peak_of_the_cations": 0.24, "barriers_ev": {"electrons": null, "holes": 0.985}, "r2scan_gap_at_one_k_point_ev": 2.088, "largest_force_left_ev_angstrom": 0.139, "structure_from_learned_potential": {"lattice_angstrom": [[9.228, 5.328, 0.0], [-9.228, 5.328, 0.0], [0.0, 0.0, 45.313]], "sites_fractional": [["Si", 0.0034, 0.5018, 0.605], ["Si", 0.1613, 0.8334, 0.6062], ["Si", 0.9924, 0.9992, 0.6069], ["Si", 0.169, 0.3378, 0.6044], ["Si", 0.3358, 0.6752, 0.6066], ["Si", 0.3309, 0.1662, 0.6033], ["Si", 0.5004, 0.4999, 0.6056], ["Si", 0.6623, 0.8315, 0.604], ["Si", 0.4973, 0.0015, 0.6025], ["Si", 0.6603, 0.3289, 0.6021], ["Si", 0.8301, 0.6674, 0.6054], ["Si", 0.8311, 0.168, 0.604], ["C", 0.1663, 0.6689, 0.5918], ["C", 0.3281, 0.9978, 0.5904], ["C", 0.1626, 0.1655, 0.5922], ["C", 0.336, 0.5055, 0.5917], ["C", 0.4998, 0.836, 0.5905], ["C", 0.4971, 0.3336, 0.5899], ["C", 0.6652, 0.6665, 0.5912], ["C", 0.8294, 0.9996, 0.5913], ["C", 0.6653, 0.1668, 0.5895], ["C", 0.8319, 0.499, 0.5923], ["C", 0.9961, 0.8343, 0.5919], ["C", 0.9997, 0.3348, 0.5909], ["Si", 0.1669, 0.667, 0.5497], ["Si", 0.3318, 0.999, 0.5489], ["Si", 0.1655, 0.1659, 0.5496], ["Si", 0.334, 0.5014, 0.5497], ["Si", 0.4998, 0.8334, 0.5489], ["Si", 0.4992, 0.3336, 0.5485], ["Si", 0.6664, 0.6667, 0.5492], ["Si", 0.8328, 0.9996, 0.5493], ["Si", 0.6666, 0.1666, 0.5483], ["Si", 0.8334, 0.5001, 0.5494], ["Si", 0.9993, 0.8338, 0.5497], ["Si", 0.0002, 0.3339, 0.5491], ["C", 0.1667, 0.5, 0.5354], ["C", 0.3333, 0.8333, 0.5354], ["C", 0.1667, 1.0, 0.5354], ["C", 0.3333, 0.3333, 0.5354], ["C", 0.5, 0.6667, 0.5354], ["C", 0.5, 0.1667, 0.5354], ["C", 0.6667, 0.5, 0.5354], ["C", 0.8333, 0.8333, 0.5354], ["C", 0.6667, 1.0, 0.5354], ["C", 0.8333, 0.3333, 0.5354], ["C", 0.0, 0.6667, 0.5354], ["C", 0.0, 0.1667, 0.5354], ["Si", 0.1667, 0.5, 0.4936], ["Si", 0.3333, 0.8333, 0.4936], ["Si", 0.1667, 1.0, 0.4936], ["Si", 0.3333, 0.3333, 0.4936], ["Si", 0.5, 0.6667, 0.4936], ["Si", 0.5, 0.1667, 0.4936], ["Si", 0.6667, 0.5, 0.4936], ["Si", 0.8333, 0.8333, 0.4936], ["Si", 0.6667, 1.0, 0.4936], ["Si", 0.8333, 0.3333, 0.4936], ["Si", 0.0, 0.6667, 0.4936], ["Si", 0.0, 0.1667, 0.4936], ["C", 0.1667, 0.6667, 0.4797], ["C", 0.3333, 0.0, 0.4797], ["C", 0.1667, 0.1667, 0.4797], ["C", 0.3333, 0.5, 0.4797], ["C", 0.5, 0.8333, 0.4797], ["C", 0.5, 0.3333, 0.4797], ["C", 0.6667, 0.6667, 0.4797], ["C", 0.8333, 0.0, 0.4797], ["C", 0.6667, 0.1667, 0.4797], ["C", 0.8333, 0.5, 0.4797], ["C", 0.0, 0.8333, 0.4797], ["C", 0.0, 0.3333, 0.4797], ["Si", 0.1667, 0.6667, 0.4381], ["Si", 0.3333, 0.0, 0.4381], ["Si", 0.1667, 0.1667, 0.4381], ["Si", 0.3333, 0.5, 0.4381], ["Si", 0.5, 0.8333, 0.4381], ["Si", 0.5, 0.3333, 0.4381], ["Si", 0.6667, 0.6667, 0.4381], ["Si", 0.8333, 0.0, 0.4381], ["Si", 0.6667, 0.1667, 0.4381], ["Si", 0.8333, 0.5, 0.4381], ["Si", 0.0, 0.8333, 0.4381], ["Si", 0.0, 0.3333, 0.4381], ["C", 1.0, 0.5, 0.4243], ["C", 0.1667, 0.8333, 0.4243], ["C", 0.0, 0.0, 0.4243], ["C", 0.1667, 0.3333, 0.4243], ["C", 0.3333, 0.6667, 0.4243], ["C", 0.3333, 0.1667, 0.4243], ["C", 0.5, 0.5, 0.4243], ["C", 0.6667, 0.8333, 0.4243], ["C", 0.5, 1.0, 0.4243], ["C", 0.6667, 0.3333, 0.4243], ["C", 0.8333, 0.6667, 0.4243], ["C", 0.8333, 0.1667, 0.4243], ["Si", 1.0, 0.5, 0.3825], ["Si", 0.1667, 0.8333, 0.3825], ["Si", 0.0, 0.0, 0.3825], ["Si", 0.1667, 0.3333, 0.3825], ["Si", 0.3333, 0.6667, 0.3825], ["Si", 0.3333, 0.1667, 0.3825], ["Si", 0.5, 0.5, 0.3825], ["Si", 0.6667, 0.8333, 0.3825], ["Si", 0.5, 1.0, 0.3825], ["Si", 0.6667, 0.3333, 0.3825], ["Si", 0.8333, 0.6667, 0.3825], ["Si", 0.8333, 0.1667, 0.3825], ["C", 0.1667, 0.6667, 0.3686], ["C", 0.3333, 0.0, 0.3686], ["C", 0.1667, 0.1667, 0.3686], ["C", 0.3333, 0.5, 0.3686], ["C", 0.5, 0.8333, 0.3686], ["C", 0.5, 0.3333, 0.3686], ["C", 0.6667, 0.6667, 0.3686], ["C", 0.8333, 0.0, 0.3686], ["C", 0.6667, 0.1667, 0.3686], ["C", 0.8333, 0.5, 0.3686], ["C", 0.0, 0.8333, 0.3686], ["C", 0.0, 0.3333, 0.3686], ["H", 0.1667, 0.6667, 0.345], ["H", 0.3333, 0.0, 0.345], ["H", 0.1667, 0.1667, 0.345], ["H", 0.3333, 0.5, 0.345], ["H", 0.5, 0.8333, 0.345], ["H", 0.5, 0.3333, 0.345], ["H", 0.6667, 0.6667, 0.345], ["H", 0.8333, 0.0, 0.345], ["H", 0.6667, 0.1667, 0.345], ["H", 0.8333, 0.5, 0.345], ["H", 0.0, 0.8333, 0.345], ["H", 0.0, 0.3333, 0.345], ["Si", 0.0015, 0.5045, 0.0023], ["Si", 0.1651, 0.8365, 0.0013], ["Si", 0.0035, 0.0031, 0.9976], ["Si", 0.1661, 0.3384, 0.999], ["Si", 0.3332, 0.6711, 0.0002], ["Si", 0.3418, 0.1795, 0.9971], ["Si", 0.5022, 0.5079, 0.0002], ["Si", 0.6694, 0.8366, 0.9971], ["Si", 0.504, 0.0031, 0.0014], ["Si", 0.6694, 0.3346, 0.0022], ["Si", 0.8337, 0.6696, 0.9994], ["Si", 0.8343, 0.1675, 0.9993], ["C", 0.1678, 0.6716, 0.0151], ["C", 0.3352, 0.0064, 0.0116], ["C", 0.1705, 0.1717, 0.0116], ["C", 0.3319, 0.503, 0.0137], ["C", 0.5022, 0.8355, 0.0133], ["C", 0.5031, 0.339, 0.0135], ["C", 0.6691, 0.6721, 0.0136], ["C", 0.8367, 0.002, 0.0122], ["C", 0.6688, 0.1674, 0.0154], ["C", 0.8346, 0.5032, 0.0141], ["C", 0.0007, 0.8375, 0.0136], ["C", 0.0002, 0.3356, 0.0136], ["Si", 0.167, 0.6675, 0.0563], ["Si", 0.3336, 0.0017, 0.0551], ["Si", 0.1675, 0.1675, 0.0547], ["Si", 0.3328, 0.5004, 0.0554], ["Si", 0.501, 0.8335, 0.0554], ["Si", 0.4999, 0.334, 0.0555], ["Si", 0.6672, 0.6682, 0.0552], ["Si", 0.8338, 0.9998, 0.0547], ["Si", 0.6673, 0.1664, 0.0563], ["Si", 0.8334, 0.5007, 0.0559], ["Si", 0.9997, 0.8342, 0.0555], ["Si", 1.0, 0.3333, 0.0556], ["C", 0.1667, 0.5, 0.0693], ["C", 0.3333, 0.8333, 0.0693], ["C", 0.1667, 1.0, 0.0693], ["C", 0.3333, 0.3333, 0.0693], ["C", 0.5, 0.6667, 0.0693], ["C", 0.5, 0.1667, 0.0693], ["C", 0.6667, 0.5, 0.0693], ["C", 0.8333, 0.8333, 0.0693], ["C", 0.6667, 1.0, 0.0693], ["C", 0.8333, 0.3333, 0.0693], ["C", 0.0, 0.6667, 0.0693], ["C", 0.0, 0.1667, 0.0693], ["Si", 0.1667, 0.5, 0.1111], ["Si", 0.3333, 0.8333, 0.1111], ["Si", 0.1667, 1.0, 0.1111], ["Si", 0.3333, 0.3333, 0.1111], ["Si", 0.5, 0.6667, 0.1111], ["Si", 0.5, 0.1667, 0.1111], ["Si", 0.6667, 0.5, 0.1111], ["Si", 0.8333, 0.8333, 0.1111], ["Si", 0.6667, 1.0, 0.1111], ["Si", 0.8333, 0.3333, 0.1111], ["Si", 0.0, 0.6667, 0.1111], ["Si", 0.0, 0.1667, 0.1111], ["C", 0.1667, 0.6667, 0.1251], ["C", 0.3333, 0.0, 0.1251], ["C", 0.1667, 0.1667, 0.1251], ["C", 0.3333, 0.5, 0.1251], ["C", 0.5, 0.8333, 0.1251], ["C", 0.5, 0.3333, 0.1251], ["C", 0.6667, 0.6667, 0.1251], ["C", 0.8333, 0.0, 0.1251], ["C", 0.6667, 0.1667, 0.1251], ["C", 0.8333, 0.5, 0.1251], ["C", 0.0, 0.8333, 0.1251], ["C", 0.0, 0.3333, 0.1251], ["Si", 0.1667, 0.6667, 0.1667], ["Si", 0.3333, 0.0, 0.1667], ["Si", 0.1667, 0.1667, 0.1667], ["Si", 0.3333, 0.5, 0.1667], ["Si", 0.5, 0.8333, 0.1667], ["Si", 0.5, 0.3333, 0.1667], ["Si", 0.6667, 0.6667, 0.1667], ["Si", 0.8333, 0.0, 0.1667], ["Si", 0.6667, 0.1667, 0.1667], ["Si", 0.8333, 0.5, 0.1667], ["Si", 0.0, 0.8333, 0.1667], ["Si", 0.0, 0.3333, 0.1667], ["C", 1.0, 0.5, 0.1805], ["C", 0.1667, 0.8333, 0.1805], ["C", 0.0, 0.0, 0.1805], ["C", 0.1667, 0.3333, 0.1805], ["C", 0.3333, 0.6667, 0.1805], ["C", 0.3333, 0.1667, 0.1805], ["C", 0.5, 0.5, 0.1805], ["C", 0.6667, 0.8333, 0.1805], ["C", 0.5, 1.0, 0.1805], ["C", 0.6667, 0.3333, 0.1805], ["C", 0.8333, 0.6667, 0.1805], ["C", 0.8333, 0.1667, 0.1805], ["Si", 1.0, 0.5, 0.2223], ["Si", 0.1667, 0.8333, 0.2223], ["Si", 0.0, 0.0, 0.2223], ["Si", 0.1667, 0.3333, 0.2223], ["Si", 0.3333, 0.6667, 0.2223], ["Si", 0.3333, 0.1667, 0.2223], ["Si", 0.5, 0.5, 0.2223], ["Si", 0.6667, 0.8333, 0.2223], ["Si", 0.5, 1.0, 0.2223], ["Si", 0.6667, 0.3333, 0.2223], ["Si", 0.8333, 0.6667, 0.2223], ["Si", 0.8333, 0.1667, 0.2223], ["C", 0.1667, 0.6667, 0.2362], ["C", 0.3333, 0.0, 0.2362], ["C", 0.1667, 0.1667, 0.2362], ["C", 0.3333, 0.5, 0.2362], ["C", 0.5, 0.8333, 0.2362], ["C", 0.5, 0.3333, 0.2362], ["C", 0.6667, 0.6667, 0.2362], ["C", 0.8333, 0.0, 0.2362], ["C", 0.6667, 0.1667, 0.2362], ["C", 0.8333, 0.5, 0.2362], ["C", 0.0, 0.8333, 0.2362], ["C", 0.0, 0.3333, 0.2362], ["H", 0.1667, 0.6667, 0.2598], ["H", 0.3333, 0.0, 0.2598], ["H", 0.1667, 0.1667, 0.2598], ["H", 0.3333, 0.5, 0.2598], ["H", 0.5, 0.8333, 0.2598], ["H", 0.5, 0.3333, 0.2598], ["H", 0.6667, 0.6667, 0.2598], ["H", 0.8333, 0.0, 0.2598], ["H", 0.6667, 0.1667, 0.2598], ["H", 0.8333, 0.5, 0.2598], ["H", 0.0, 0.8333, 0.2598], ["H", 0.0, 0.3333, 0.2598], ["O", 0.595, 0.9209, 0.6855], ["O", 0.9326, 0.9152, 0.8544], ["O", 0.7165, 0.0102, 0.831], ["Si", 0.3419, 0.915, 0.7819], ["O", 0.1065, 0.9257, 0.8957], ["Si", 0.4419, 0.2992, 0.9284], ["O", 0.8934, 0.3529, 0.8398], ["O", 0.127, 0.5356, 0.8113], ["Si", 0.98, 0.079, 0.7738], ["Si", 0.4937, 0.0794, 0.8974], ["Mg", 0.3272, 0.655, 0.8248], ["O", 0.6032, 0.4289, 0.9235], ["N", 0.0689, 0.1213, 0.7405], ["O", 0.2844, 0.2494, 0.793], ["O", 0.4748, 0.5279, 0.868], ["O", 0.3215, 0.3418, 0.918], ["O", 0.5271, 0.0196, 0.9644], ["Si", 0.424, 0.6377, 0.8823], ["N", 0.8078, 0.6629, 0.7494], ["Mg", 0.6466, 0.6109, 0.6758], ["Si", 0.8859, 0.6573, 0.7162], ["Si", 0.4296, 0.4089, 0.8006], ["Mg", 0.9857, 0.344, 0.942], ["Mg", 0.3357, 0.4385, 0.6661], ["O", 0.65, 0.8229, 0.6413], ["O", 0.1723, 0.3472, 0.64], ["N", 0.0621, 0.6416, 0.8619], ["Si", 0.0871, 0.5416, 0.8889], ["Mg", 0.2214, 0.0741, 0.7569], ["Mg", 0.8883, 0.7318, 0.873], ["O", 0.8327, 0.1717, 0.64], ["Si", 0.1252, 0.2819, 0.7209], ["O", 0.2118, 0.4308, 0.7429], ["O", 0.4965, 0.5168, 0.9649], ["N", 0.6558, 0.2477, 0.7916], ["Si", 0.608, 0.9643, 0.8593], ["O", 0.0166, 0.0027, 0.9611], ["O", 0.1375, 0.6736, 0.9168], ["O", 0.4803, 0.1505, 0.6876], ["O", 0.6458, 0.1817, 0.9172], ["O", 0.4025, 0.9156, 0.91], ["Mg", 0.4317, 0.2811, 0.7112], ["O", 0.1456, 0.8289, 0.6423], ["O", 0.4107, 0.1694, 0.9048], ["O", 0.3559, 0.2026, 0.96], ["N", 0.9408, 0.3954, 0.9027], ["O", 0.3739, 0.8199, 0.803], ["Mg", 0.0047, 0.3252, 0.6601], ["Mg", 0.8018, 0.0091, 0.6644], ["O", 0.7119, 0.0023, 0.8883], ["O", 0.6854, 0.2183, 0.7318], ["N", 0.9893, 0.2862, 0.7018], ["O", 0.4718, 0.6366, 0.6851], ["O", 0.0215, 0.5227, 0.9652], ["Mg", 0.8934, 0.2185, 0.8771], ["O", 0.6426, 0.3096, 0.6399], ["O", 0.9661, 0.9865, 0.643], ["O", 0.0041, 0.5014, 0.6423], ["Mg", 0.8061, 0.888, 0.8199], ["O", 0.2733, 0.725, 0.711], ["Si", 0.6137, 0.5362, 0.849], ["Si", 0.5742, 0.1821, 0.7597], ["Mg", 0.6659, 0.6395, 0.9374], ["O", 0.7323, 0.5263, 0.8699], ["Mg", 0.3424, 0.5124, 0.9411], ["N", 0.3161, 0.6758, 0.9621], ["O", 0.5714, 0.6949, 0.7423], ["O", 0.6676, 0.3112, 0.9663], ["O", 0.8275, 0.5103, 0.6961], ["Mg", 0.9858, 0.7587, 0.7825], ["O", 0.8371, 0.6724, 0.9639], ["N", 0.2087, 0.1441, 0.8501], ["Si", 0.1641, 0.6735, 0.9519], ["Mg", 0.1868, 0.7025, 0.6675], ["Si", 0.1506, 0.7362, 0.7306], ["Mg", 0.7514, 0.4086, 0.9009], ["Mg", 0.3741, 0.6136, 0.7258], ["O", 0.9123, 0.5894, 0.8093], ["N", 0.5322, 0.3893, 0.8265], ["O", 0.2664, 0.3059, 0.6996], ["O", 0.3546, 0.1701, 0.6394], ["O", 0.4818, 0.781, 0.8596], ["N", 0.2406, 0.5286, 0.8816], ["Si", 0.2041, 0.0986, 0.8147], ["Mg", 0.8053, 0.1999, 0.8082], ["O", 0.8258, 0.7653, 0.6967], ["O", 0.823, 0.7761, 0.9114], ["O", 0.156, 0.3416, 0.9621], ["N", 0.0528, 0.989, 0.7945], ["O", 0.5462, 0.4652, 0.7722], ["Si", 0.0696, 0.033, 0.874], ["Mg", 0.7797, 0.8472, 0.7374], ["O", 0.6618, 0.8347, 0.961], ["O", 0.8239, 0.6566, 0.6419], ["O", 0.0619, 0.7767, 0.7035], ["O", 0.8098, 0.9517, 0.7735], ["Mg", 0.1431, 0.1747, 0.9363], ["N", 0.1926, 0.8521, 0.7592], ["Mg", 0.829, 0.9605, 0.9142], ["O", 0.1508, 0.813, 0.9639], ["Mg", 0.8821, 0.3755, 0.7218], ["O", 0.4837, 0.9969, 0.7583], ["O", 0.4921, 0.679, 0.915], ["O", 0.5085, 0.4946, 0.6415], ["Mg", 0.2515, 0.3294, 0.8763], ["O", 0.6957, 0.6832, 0.83], ["O", 0.432, 0.1935, 0.7477], ["Mg", 0.5452, 0.035, 0.7121], ["Mg", 0.8193, 0.4788, 0.6555], ["Si", 0.6717, 0.1718, 0.9524], ["O", 0.5744, 0.4831, 0.7131], ["Si", 0.6202, 0.5732, 0.7441], ["Mg", 0.4947, 0.8378, 0.939], ["Si", 0.4914, 0.1604, 0.653], ["N", 0.8233, 0.1721, 0.9613], ["O", 0.3252, 0.0396, 0.804], ["O", 0.3614, 0.5114, 0.8047], ["Mg", 0.7135, 0.4589, 0.7972], ["Mg", 0.9869, 0.8386, 0.6651], ["Mg", 0.2185, 0.8343, 0.8854], ["Si", 0.9955, 0.528, 0.8308], ["N", 0.5275, 0.0699, 0.8615], ["Mg", 0.162, 0.4091, 0.7859], ["O", 0.5001, 0.0251, 0.6386], ["Mg", 0.5146, 0.186, 0.8274], ["Mg", 0.9881, 0.8279, 0.9376], ["N", 0.0301, 0.141, 0.8963], ["Si", 0.5042, 0.7758, 0.6644], ["O", 0.0036, 0.5835, 0.738], ["O", 0.9845, 0.2194, 0.7899], ["N", 0.3509, 0.7066, 0.6438]]}, "structure_after_r2scan": {"lattice_angstrom": [[9.228, 5.328, 0.0], [-9.228, 5.328, 0.0], [0.0, 0.0, 45.313]], "sites_fractional": [["Si", 0.0046, 0.5004, 0.6051], ["Si", 0.1619, 0.8321, 0.6062], ["Si", 0.9927, 0.9976, 0.6071], ["Si", 0.1695, 0.3361, 0.6046], ["Si", 0.3365, 0.6734, 0.6068], ["Si", 0.3315, 0.1648, 0.6034], ["Si", 0.5007, 0.4979, 0.6055], ["Si", 0.6627, 0.8298, 0.604], ["Si", 0.4977, 0.0001, 0.6026], ["Si", 0.6599, 0.3269, 0.6023], ["Si", 0.8303, 0.6661, 0.6055], ["Si", 0.8312, 0.1661, 0.6043], ["C", 0.1671, 0.6677, 0.5918], ["C", 0.3286, 0.9966, 0.5904], ["C", 0.1632, 0.1641, 0.5922], ["C", 0.3361, 0.5037, 0.5917], ["C", 0.5004, 0.8348, 0.5906], ["C", 0.4975, 0.3319, 0.5898], ["C", 0.6656, 0.6652, 0.5911], ["C", 0.8296, 0.9981, 0.5913], ["C", 0.6658, 0.1655, 0.5896], ["C", 0.8321, 0.4974, 0.5925], ["C", 0.9967, 0.833, 0.5919], ["C", 0.0002, 0.3331, 0.5909], ["Si", 0.1671, 0.6668, 0.5498], ["Si", 0.3317, 0.9987, 0.5491], ["Si", 0.1656, 0.1656, 0.5498], ["Si", 0.3341, 0.5012, 0.5498], ["Si", 0.4999, 0.8333, 0.5491], ["Si", 0.4993, 0.3333, 0.5487], ["Si", 0.6665, 0.6665, 0.5493], ["Si", 0.8327, 0.9994, 0.5495], ["Si", 0.6667, 0.1663, 0.5485], ["Si", 0.8333, 0.4996, 0.5496], ["Si", 0.9994, 0.8337, 0.5499], ["Si", 0.0002, 0.3336, 0.5493], ["C", 0.1667, 0.5, 0.5354], ["C", 0.3333, 0.8333, 0.5354], ["C", 0.1667, 1.0, 0.5354], ["C", 0.3333, 0.3333, 0.5354], ["C", 0.5, 0.6667, 0.5354], ["C", 0.5, 0.1667, 0.5354], ["C", 0.6667, 0.5, 0.5354], ["C", 0.8333, 0.8333, 0.5354], ["C", 0.6667, 1.0, 0.5354], ["C", 0.8333, 0.3333, 0.5354], ["C", 0.0, 0.6667, 0.5354], ["C", 0.0, 0.1667, 0.5354], ["Si", 0.1667, 0.5, 0.4936], ["Si", 0.3333, 0.8333, 0.4936], ["Si", 0.1667, 1.0, 0.4936], ["Si", 0.3333, 0.3333, 0.4936], ["Si", 0.5, 0.6667, 0.4936], ["Si", 0.5, 0.1667, 0.4936], ["Si", 0.6667, 0.5, 0.4936], ["Si", 0.8333, 0.8333, 0.4936], ["Si", 0.6667, 1.0, 0.4936], ["Si", 0.8333, 0.3333, 0.4936], ["Si", 0.0, 0.6667, 0.4936], ["Si", 0.0, 0.1667, 0.4936], ["C", 0.1667, 0.6667, 0.4797], ["C", 0.3333, 0.0, 0.4797], ["C", 0.1667, 0.1667, 0.4797], ["C", 0.3333, 0.5, 0.4797], ["C", 0.5, 0.8333, 0.4797], ["C", 0.5, 0.3333, 0.4797], ["C", 0.6667, 0.6667, 0.4797], ["C", 0.8333, 0.0, 0.4797], ["C", 0.6667, 0.1667, 0.4797], ["C", 0.8333, 0.5, 0.4797], ["C", 0.0, 0.8333, 0.4797], ["C", 0.0, 0.3333, 0.4797], ["Si", 0.1667, 0.6667, 0.4381], ["Si", 0.3333, 0.0, 0.4381], ["Si", 0.1667, 0.1667, 0.4381], ["Si", 0.3333, 0.5, 0.4381], ["Si", 0.5, 0.8333, 0.4381], ["Si", 0.5, 0.3333, 0.4381], ["Si", 0.6667, 0.6667, 0.4381], ["Si", 0.8333, 0.0, 0.4381], ["Si", 0.6667, 0.1667, 0.4381], ["Si", 0.8333, 0.5, 0.4381], ["Si", 0.0, 0.8333, 0.4381], ["Si", 0.0, 0.3333, 0.4381], ["C", 1.0, 0.5, 0.4243], ["C", 0.1667, 0.8333, 0.4243], ["C", 0.0, 0.0, 0.4243], ["C", 0.1667, 0.3333, 0.4243], ["C", 0.3333, 0.6667, 0.4243], ["C", 0.3333, 0.1667, 0.4243], ["C", 0.5, 0.5, 0.4243], ["C", 0.6667, 0.8333, 0.4243], ["C", 0.5, 1.0, 0.4243], ["C", 0.6667, 0.3333, 0.4243], ["C", 0.8333, 0.6667, 0.4243], ["C", 0.8333, 0.1667, 0.4243], ["Si", 1.0, 0.5, 0.3825], ["Si", 0.1667, 0.8333, 0.3825], ["Si", 0.0, 0.0, 0.3825], ["Si", 0.1667, 0.3333, 0.3825], ["Si", 0.3333, 0.6667, 0.3825], ["Si", 0.3333, 0.1667, 0.3825], ["Si", 0.5, 0.5, 0.3825], ["Si", 0.6667, 0.8333, 0.3825], ["Si", 0.5, 1.0, 0.3825], ["Si", 0.6667, 0.3333, 0.3825], ["Si", 0.8333, 0.6667, 0.3825], ["Si", 0.8333, 0.1667, 0.3825], ["C", 0.1667, 0.6667, 0.3686], ["C", 0.3333, 0.0, 0.3686], ["C", 0.1667, 0.1667, 0.3686], ["C", 0.3333, 0.5, 0.3686], ["C", 0.5, 0.8333, 0.3686], ["C", 0.5, 0.3333, 0.3686], ["C", 0.6667, 0.6667, 0.3686], ["C", 0.8333, 0.0, 0.3686], ["C", 0.6667, 0.1667, 0.3686], ["C", 0.8333, 0.5, 0.3686], ["C", 0.0, 0.8333, 0.3686], ["C", 0.0, 0.3333, 0.3686], ["H", 0.1667, 0.6667, 0.345], ["H", 0.3333, 0.0, 0.345], ["H", 0.1667, 0.1667, 0.345], ["H", 0.3333, 0.5, 0.345], ["H", 0.5, 0.8333, 0.345], ["H", 0.5, 0.3333, 0.345], ["H", 0.6667, 0.6667, 0.345], ["H", 0.8333, 0.0, 0.345], ["H", 0.6667, 0.1667, 0.345], ["H", 0.8333, 0.5, 0.345], ["H", 0.0, 0.8333, 0.345], ["H", 0.0, 0.3333, 0.345], ["Si", 0.001, 0.5022, 0.0024], ["Si", 0.1643, 0.8333, 0.0013], ["Si", 0.0028, 0.9998, 0.9978], ["Si", 0.1656, 0.3351, 0.9991], ["Si", 0.3326, 0.6679, 0.0001], ["Si", 0.3408, 0.176, 0.9976], ["Si", 0.5012, 0.5046, 0.0001], ["Si", 0.6689, 0.8338, 0.9974], ["Si", 0.5031, 0.0005, 0.0015], ["Si", 0.6681, 0.3315, 0.0021], ["Si", 0.8324, 0.6664, 0.9995], ["Si", 0.8333, 0.1647, 0.9996], ["C", 0.1676, 0.6692, 0.0152], ["C", 0.3343, 0.0033, 0.0118], ["C", 0.1697, 0.1689, 0.0118], ["C", 0.3316, 0.5004, 0.0137], ["C", 0.5014, 0.8331, 0.0134], ["C", 0.5027, 0.3367, 0.0137], ["C", 0.6679, 0.669, 0.0137], ["C", 0.8364, 0.9996, 0.0125], ["C", 0.6676, 0.165, 0.0157], ["C", 0.8337, 0.5002, 0.0142], ["C", 0.0002, 0.8344, 0.0137], ["C", 0.9999, 0.3335, 0.0137], ["Si", 0.1669, 0.6672, 0.0562], ["Si", 0.3333, 0.0012, 0.055], ["Si", 0.1674, 0.1672, 0.0545], ["Si", 0.3327, 0.5, 0.0553], ["Si", 0.5007, 0.833, 0.0552], ["Si", 0.5, 0.3338, 0.0554], ["Si", 0.6671, 0.6677, 0.0551], ["Si", 0.8338, 0.9994, 0.0546], ["Si", 0.6671, 0.166, 0.0563], ["Si", 0.8331, 0.5002, 0.0558], ["Si", 0.9995, 0.8338, 0.0553], ["Si", 0.9998, 0.3329, 0.0555], ["C", 0.1667, 0.5, 0.0693], ["C", 0.3333, 0.8333, 0.0693], ["C", 0.1667, 1.0, 0.0693], ["C", 0.3333, 0.3333, 0.0693], ["C", 0.5, 0.6667, 0.0693], ["C", 0.5, 0.1667, 0.0693], ["C", 0.6667, 0.5, 0.0693], ["C", 0.8333, 0.8333, 0.0693], ["C", 0.6667, 1.0, 0.0693], ["C", 0.8333, 0.3333, 0.0693], ["C", 0.0, 0.6667, 0.0693], ["C", 0.0, 0.1667, 0.0693], ["Si", 0.1667, 0.5, 0.1111], ["Si", 0.3333, 0.8333, 0.1111], ["Si", 0.1667, 1.0, 0.1111], ["Si", 0.3333, 0.3333, 0.1111], ["Si", 0.5, 0.6667, 0.1111], ["Si", 0.5, 0.1667, 0.1111], ["Si", 0.6667, 0.5, 0.1111], ["Si", 0.8333, 0.8333, 0.1111], ["Si", 0.6667, 1.0, 0.1111], ["Si", 0.8333, 0.3333, 0.1111], ["Si", 0.0, 0.6667, 0.1111], ["Si", 0.0, 0.1667, 0.1111], ["C", 0.1667, 0.6667, 0.1251], ["C", 0.3333, 0.0, 0.1251], ["C", 0.1667, 0.1667, 0.1251], ["C", 0.3333, 0.5, 0.1251], ["C", 0.5, 0.8333, 0.1251], ["C", 0.5, 0.3333, 0.1251], ["C", 0.6667, 0.6667, 0.1251], ["C", 0.8333, 0.0, 0.1251], ["C", 0.6667, 0.1667, 0.1251], ["C", 0.8333, 0.5, 0.1251], ["C", 0.0, 0.8333, 0.1251], ["C", 0.0, 0.3333, 0.1251], ["Si", 0.1667, 0.6667, 0.1667], ["Si", 0.3333, 0.0, 0.1667], ["Si", 0.1667, 0.1667, 0.1667], ["Si", 0.3333, 0.5, 0.1667], ["Si", 0.5, 0.8333, 0.1667], ["Si", 0.5, 0.3333, 0.1667], ["Si", 0.6667, 0.6667, 0.1667], ["Si", 0.8333, 0.0, 0.1667], ["Si", 0.6667, 0.1667, 0.1667], ["Si", 0.8333, 0.5, 0.1667], ["Si", 0.0, 0.8333, 0.1667], ["Si", 0.0, 0.3333, 0.1667], ["C", 1.0, 0.5, 0.1805], ["C", 0.1667, 0.8333, 0.1805], ["C", 0.0, 0.0, 0.1805], ["C", 0.1667, 0.3333, 0.1805], ["C", 0.3333, 0.6667, 0.1805], ["C", 0.3333, 0.1667, 0.1805], ["C", 0.5, 0.5, 0.1805], ["C", 0.6667, 0.8333, 0.1805], ["C", 0.5, 1.0, 0.1805], ["C", 0.6667, 0.3333, 0.1805], ["C", 0.8333, 0.6667, 0.1805], ["C", 0.8333, 0.1667, 0.1805], ["Si", 1.0, 0.5, 0.2223], ["Si", 0.1667, 0.8333, 0.2223], ["Si", 0.0, 0.0, 0.2223], ["Si", 0.1667, 0.3333, 0.2223], ["Si", 0.3333, 0.6667, 0.2223], ["Si", 0.3333, 0.1667, 0.2223], ["Si", 0.5, 0.5, 0.2223], ["Si", 0.6667, 0.8333, 0.2223], ["Si", 0.5, 1.0, 0.2223], ["Si", 0.6667, 0.3333, 0.2223], ["Si", 0.8333, 0.6667, 0.2223], ["Si", 0.8333, 0.1667, 0.2223], ["C", 0.1667, 0.6667, 0.2362], ["C", 0.3333, 0.0, 0.2362], ["C", 0.1667, 0.1667, 0.2362], ["C", 0.3333, 0.5, 0.2362], ["C", 0.5, 0.8333, 0.2362], ["C", 0.5, 0.3333, 0.2362], ["C", 0.6667, 0.6667, 0.2362], ["C", 0.8333, 0.0, 0.2362], ["C", 0.6667, 0.1667, 0.2362], ["C", 0.8333, 0.5, 0.2362], ["C", 0.0, 0.8333, 0.2362], ["C", 0.0, 0.3333, 0.2362], ["H", 0.1667, 0.6667, 0.2598], ["H", 0.3333, 0.0, 0.2598], ["H", 0.1667, 0.1667, 0.2598], ["H", 0.3333, 0.5, 0.2598], ["H", 0.5, 0.8333, 0.2598], ["H", 0.5, 0.3333, 0.2598], ["H", 0.6667, 0.6667, 0.2598], ["H", 0.8333, 0.0, 0.2598], ["H", 0.6667, 0.1667, 0.2598], ["H", 0.8333, 0.5, 0.2598], ["H", 0.0, 0.8333, 0.2598], ["H", 0.0, 0.3333, 0.2598], ["O", 0.5956, 0.9154, 0.6857], ["O", 0.9294, 0.9044, 0.8538], ["O", 0.7126, 0.9981, 0.8314], ["Si", 0.3464, 0.9046, 0.7812], ["O", 0.1022, 0.9092, 0.8943], ["Si", 0.4394, 0.289, 0.9288], ["O", 0.8987, 0.3413, 0.8398], ["O", 0.1365, 0.524, 0.812], ["Si", 0.9835, 0.0668, 0.7739], ["Si", 0.4906, 0.0685, 0.8979], ["Mg", 0.3407, 0.6463, 0.8231], ["O", 0.6004, 0.4185, 0.9236], ["N", 0.0711, 0.1113, 0.7404], ["O", 0.2898, 0.2372, 0.7927], ["O", 0.4719, 0.5171, 0.8675], ["O", 0.3199, 0.3319, 0.9183], ["O", 0.5261, 0.0145, 0.9646], ["Si", 0.4229, 0.6266, 0.8827], ["N", 0.8122, 0.6553, 0.7491], ["Mg", 0.6491, 0.6068, 0.6756], ["Si", 0.8885, 0.6493, 0.7158], ["Si", 0.4353, 0.3959, 0.8], ["Mg", 0.9842, 0.3385, 0.9426], ["Mg", 0.3375, 0.4305, 0.6662], ["O", 0.6511, 0.8201, 0.6414], ["O", 0.1737, 0.3452, 0.6401], ["N", 0.0652, 0.6288, 0.8618], ["Si", 0.0861, 0.5307, 0.8897], ["Mg", 0.2227, 0.0617, 0.7565], ["Mg", 0.8912, 0.7237, 0.8733], ["O", 0.8332, 0.1695, 0.6402], ["Si", 0.1268, 0.2709, 0.7207], ["O", 0.2137, 0.4199, 0.7427], ["O", 0.4938, 0.5117, 0.9649], ["N", 0.6589, 0.2343, 0.7917], ["Si", 0.6044, 0.9531, 0.8596], ["O", 0.017, 0.9971, 0.9614], ["O", 0.1335, 0.6652, 0.9169], ["O", 0.4809, 0.1461, 0.6876], ["O", 0.6437, 0.1728, 0.9172], ["O", 0.4008, 0.9049, 0.9106], ["Mg", 0.4344, 0.2748, 0.7118], ["O", 0.1463, 0.8259, 0.6423], ["O", 0.4066, 0.1568, 0.9057], ["O", 0.355, 0.1966, 0.9607], ["N", 0.9384, 0.3851, 0.9032], ["O", 0.3816, 0.8101, 0.8017], ["Mg", 0.006, 0.322, 0.6602], ["Mg", 0.8047, 0.0077, 0.6648], ["O", 0.7077, 0.9911, 0.8887], ["O", 0.6882, 0.2091, 0.7315], ["N", 0.9906, 0.2753, 0.7017], ["O", 0.475, 0.6322, 0.685], ["O", 0.0213, 0.5193, 0.9654], ["Mg", 0.8942, 0.2097, 0.8772], ["O", 0.6426, 0.3073, 0.6401], ["O", 0.9668, 0.9838, 0.6431], ["O", 0.0067, 0.4995, 0.6423], ["Mg", 0.7995, 0.8758, 0.8198], ["O", 0.274, 0.7131, 0.7104], ["Si", 0.6126, 0.5256, 0.8489], ["Si", 0.578, 0.1717, 0.7597], ["Mg", 0.6632, 0.6296, 0.9372], ["O", 0.7319, 0.5187, 0.8701], ["Mg", 0.3393, 0.5049, 0.9405], ["N", 0.3154, 0.6707, 0.962], ["O", 0.5724, 0.683, 0.7431], ["O", 0.6646, 0.3047, 0.9664], ["O", 0.8298, 0.5029, 0.6956], ["Mg", 0.9905, 0.7484, 0.7824], ["O", 0.8347, 0.6668, 0.9642], ["N", 0.2096, 0.1311, 0.8497], ["Si", 0.1639, 0.669, 0.9518], ["Mg", 0.1859, 0.6967, 0.667], ["Si", 0.1524, 0.7254, 0.7301], ["Mg", 0.75, 0.3993, 0.9008], ["Mg", 0.3766, 0.6045, 0.726], ["O", 0.9194, 0.5764, 0.8087], ["N", 0.5348, 0.3771, 0.8267], ["O", 0.2686, 0.2959, 0.6994], ["O", 0.3553, 0.1683, 0.6396], ["O", 0.4776, 0.7696, 0.86], ["N", 0.2403, 0.5164, 0.8848], ["Si", 0.2078, 0.0863, 0.8143], ["Mg", 0.8085, 0.1867, 0.8083], ["O", 0.8284, 0.7588, 0.6967], ["O", 0.8225, 0.7656, 0.9115], ["O", 0.1547, 0.3362, 0.9623], ["N", 0.059, 0.9775, 0.7936], ["O", 0.5536, 0.4531, 0.772], ["Si", 0.0684, 0.0208, 0.8731], ["Mg", 0.7807, 0.8382, 0.7377], ["O", 0.6613, 0.8304, 0.9615], ["O", 0.8249, 0.6548, 0.642], ["O", 0.0649, 0.7683, 0.7031], ["O", 0.8128, 0.9402, 0.7741], ["Mg", 0.1397, 0.1682, 0.9363], ["N", 0.1966, 0.8407, 0.7587], ["Mg", 0.8286, 0.949, 0.9129], ["O", 0.1497, 0.8078, 0.9641], ["Mg", 0.8847, 0.3661, 0.7219], ["O", 0.4873, 0.9869, 0.7575], ["O", 0.497, 0.6717, 0.915], ["O", 0.5097, 0.4914, 0.6413], ["Mg", 0.2504, 0.3165, 0.8765], ["O", 0.6915, 0.6712, 0.8295], ["O", 0.435, 0.1825, 0.7478], ["Mg", 0.5439, 0.0279, 0.7118], ["Mg", 0.822, 0.4774, 0.6549], ["Si", 0.6703, 0.1663, 0.9524], ["O", 0.5781, 0.4766, 0.7129], ["Si", 0.6249, 0.5641, 0.7442], ["Mg", 0.4963, 0.8304, 0.9391], ["Si", 0.4918, 0.1582, 0.653], ["N", 0.8219, 0.1683, 0.9618], ["O", 0.3282, 0.0256, 0.804], ["O", 0.3685, 0.4996, 0.8036], ["Mg", 0.7188, 0.4456, 0.7979], ["Mg", 0.9893, 0.8366, 0.6652], ["Mg", 0.2194, 0.8222, 0.8847], ["Si", 0.0028, 0.5166, 0.8307], ["N", 0.5235, 0.0577, 0.862], ["Mg", 0.1667, 0.3956, 0.7858], ["O", 0.5002, 0.0232, 0.6387], ["Mg", 0.5157, 0.1725, 0.8272], ["Mg", 0.9869, 0.8206, 0.9379], ["N", 0.0303, 0.1288, 0.8958], ["Si", 0.505, 0.7708, 0.6645], ["O", 0.0054, 0.5735, 0.7375], ["O", 0.989, 0.2067, 0.7904], ["N", 0.3521, 0.7038, 0.644]]}, "definitions": "The barrier for holes is the channel's valence edge less the insulator's, and that for electrons is the insulator's conduction edge less the channel's. By our own rule, the glass's valence edge passes over one filled level for every 20 anions, which in oxides usually puts it 0.2 to 0.7 eV under the highest, and with nitrogen can put it further. Its conduction edge passes over up to as many empty levels that are spread over fewer than ten atoms.", "run_times": ["r²SCAN and HSE06 on the channel's crystal (8 atoms): 8 s on 16 vCPUs (Intel Xeon).", "melt, quench and vibrations of the glass with PET-MAD, 6 runs (125 atoms): 2,626 to 3,524 s each on 4 vCPUs (AMD EPYC).", "r²SCAN relaxation of the glass in the DFT code, 6 runs (125 atoms): 134 to 455 s each on 16 vCPUs (AMD EPYC, Intel Xeon).", "levels of the glass in the DFT code, once with HSE06 and twice with dielectric-dependent PBE0, 6 runs (125 atoms): 234 to 472 s each on 16 vCPUs (AMD EPYC, Intel Xeon).", "melt and quench of the insulator on the channel with PET-MAD, 10 runs (299 atoms): 787 to 2,146 s each on 16 vCPUs (AMD EPYC, Intel Xeon).", "r²SCAN relaxation of the stack in the DFT code, 10 runs (395 atoms): 208 to 486 s each on 16 vCPUs (Intel Xeon)."]}